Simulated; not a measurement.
{"formula": "AgOs2F12", "space_group": "P-1", "property": "electric field gradients and quadrupole couplings", "method": {"name": "r²SCAN+rVV10", "program": "dft", "known_error": "These runs use the DFT code's usual PAW data, as the ground state did."}, "notes": ["The gradients are for atoms at rest. Vzz is the tensor's principal value of largest size. A coupling is the size of eQVzz/h, for the isotope's tabulated quadrupole moment Q (Stone, IAEA, INDC(NDS)-0833, 2021). A site's number counts its element's sites in the structure's order.", "Spin–orbit coupling is left out, which can move the gradients at and beside Os. In our tests it moved some heavy elements' by next to nothing, and Bi's in Bi₂Se₃ by over half.", "We haven't compared a gradient at Os with measurement, so the known error doesn't cover it.", "The gradients are those of the magnetic state, whose order, uneven filling of the orbitals or slight distortion can give a site a gradient or an asymmetry that the structure's symmetry forbids. Where it makes a site's atoms differ, the largest is given. An NQR line leaves out the hyperfine field of that order, which would split it.", "The gradient at Os depends on how its open d shell is filled, which spin–orbit coupling, left out here, can change. In our tests on four salts of Fe with nearly degenerate d orbitals, the splittings were mostly 1.6 to 3 times too large.", "The remaining notes are on the crystal's structure and ground state.", "Without a U, r²SCAN+rVV10 can turn an insulating oxide or halide with moments into a metal.", "The magnetic orders were compared without spin–orbit coupling, which is strong on Os, and can change which is lowest.", "r²SCAN+rVV10 can give a metal moments that are too large, or that the real one lacks, and can choose the wrong order."], "caution": "The crystal's structure or ground state is in some doubt; see the notes after the results.", "values": {"sites": {"Ag": {"Vzz_1e21_V_per_m2": -10.4, "asymmetry": 0.27}, "Os": {"Vzz_1e21_V_per_m2": -6.4, "asymmetry": 0.76, "Vzz_axis": "at 68° to its shortest bond (to F)", "isotope": "189Os", "quadrupole_coupling_size_MHz": 133, "highest_NQR_line_MHz": 72.6}, "F1": {"Vzz_1e21_V_per_m2": 13.1, "asymmetry": 0.11}, "F2": {"Vzz_1e21_V_per_m2": 13.6, "asymmetry": 0.07}, "F3": {"Vzz_1e21_V_per_m2": 13.3, "asymmetry": 0.43}, "F4": {"Vzz_1e21_V_per_m2": 14.2, "asymmetry": 0.12}, "F5": {"Vzz_1e21_V_per_m2": 12.6, "asymmetry": 0.52}, "F6": {"Vzz_1e21_V_per_m2": 13.4, "asymmetry": 0.17}}}, "structure": {"cell": {"a": 4.98, "b": 5.443, "c": 8.67, "alpha": 75.9, "beta": 89.96, "gamma": 65.58}, "sites": [["Ag", "1a", 0, 0, 0], ["Os", "2i", 0.2499, 0.5209, 0.7335], ["F", "2i", 0.1542, 0.2598, 0.2816], ["F", "2i", 0.1961, 0.2878, 0.6267], ["F", "2i", 0.2283, 0.2862, 0.9333], ["F", "2i", 0.2909, 0.7506, 0.5497], ["F", "2i", 0.3173, 0.7422, 0.8556], ["F", "2i", 0.3358, 0.7028, 0.2359]], "relaxed_in": "r²SCAN+rVV10", "starting_structure": "a guess, made by putting other elements into another crystal's structure, and relaxing or resizing it with learned potentials"}, "ground_state": {"method": "r²SCAN+rVV10", "program": "dft", "energy_above_hull_meV_per_atom": 0, "magnetic_order": "ferrimagnetic", "kind_of_order_is_decided_in_this_method": false}, "notes_on_the_results": {"notes": ["By Löwdin's projections in the DFT code, Os's d orbitals hold 5.31 electrons, and dxy + dx²−y² − (dxz + dyz)/2 − dz² is −0.04, with z along the axis of Vzz. These counts move charge from anions to cations, so they compare only between sites with like neighbours, and to about 0.03 electron. A positive imbalance makes Vzz more positive, but uneven p orbitals, which aren't counted, often outweigh it.", "At Ag, F1, F2, F3, F4, F5 and F6, a coarser mesh of k-points may change the gradient by up to a quarter, or by 0.04 × 10²¹ V/m² where it is small.", "The remaining notes are on the crystal's structure and ground state.", "The magnetic order is undecided, since the lowest states are too close to rank with confidence.", "The gap depends on the order: in r²SCAN+rVV10 and on the same k-points, another state, with opposed spins and no net moment, has a gap of 0.20 eV.", "The ground state's Fermi level lies about 0.2 eV below a gap of about 1.4 eV, with 1 hole between them for every 15 atoms."]}, "run_times": {"this_property": ["r²SCAN+rVV10 single point with electric field gradients (15 atoms, 924 k-points, spin-polarised): 2.8 min on 16 vCPUs (Intel Xeon).", "r²SCAN+rVV10 single point with electric field gradients on a coarser k-mesh as a check (15 atoms, 450 k-points, spin-polarised): 78 s on 16 vCPUs (Intel Xeon).", "r²SCAN+rVV10 single point (15 atoms, 600 k-points, spin-polarised): 1.8 min on 16 vCPUs (AMD EPYC).", "Together these used 94 vCPU-minutes."]}}